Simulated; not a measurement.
{"formula": "Y2AuZn5", "space_group": "Cmcm", "property": "optical response and colour of a metal", "method": {"name": "r²SCAN", "program": "dft", "known_error": "In our tests on 21 metals, its reflectance near 633 nm missed the measured one by 4 percentage points in the median, but by 19 to 28 in copper, TiN and AuAl₂, and in an earlier test by 38 in VN."}, "notes": ["The spectrum is that of independent particles, without local fields or spin–orbit coupling. The free electrons' damping isn't calculated, but taken as 0.1 eV. The transitions between bands are smeared by 0.1 eV, and their lifetimes, which would smooth peaks and dips, are left out.", "A reflectance is a flat surface's at normal incidence, and the colour is that of its mirror reflection in daylight. They and ε are means over polarisations. The film is free-standing and has that mean ε, and the sunlight is AM1.5G. The sphere is far smaller than the wavelength, and a value for a range is a mean over photon energy.", "The lowest plasmon is taken as the first energy at which ε₁ rises through zero with an ε₂ under 2, or under 5 if that zero is sharp. The strongest peak of energy loss can lie far higher. Over 8 eV ε₁ often grazes zero, so the plasmon can be many eV wide, and another zero could have counted. Its energy hasn't been tested against measurement."], "values": {"unscreened_plasma_energy_of_free_electrons_eV": 3.82, "least_unscreened_plasma_energy_over_polarisations_eV": 2.6, "polarisation_of_plasmon_and_onset": "along a", "lowest_plasmon_eV": 12.6, "interband_onset_eV": null, "reflectance_percent": {"450 nm": 52, "550 nm": 61, "633 nm": 71, "650 nm": 71}, "permittivity_at_633_nm": {"ε1": -13, "ε2": 13}, "interband_ε2": {"0.5 eV": 92, "0.75 eV": 74, "1 eV": 57, "1.25 eV": 40, "1.5 eV": 26, "2 eV": 12, "3 eV": 7.5, "5 eV": 7.3}, "plasmonic_quality_−ε1/ε2_at_633_nm": 0.96, "colour_CIELAB": {"L*": 83, "a*": 3, "b*": 10, "C*": 10}, "sunlight_absorbed_by_an_opaque_piece_percent": 32, "daylight_through_a_10_nm_film_percent": 35, "width_of_hyperbolic_range_eV": 0.0, "absorption_of_a_small_sphere_in_water_um2_per_um3": {"400 to 700 nm": 25, "700 to 1350 nm": 3.5}, "mean_interband_ε2_from_800_to_2500_nm": 56}, "structure": {"cell": {"a": 4.203, "b": 16.037, "c": 8.918}, "sites": [["Y", "4a", 0, 0, 0], ["Y", "4c", 0, 0.1956, 0.25], ["Au", "4c", 0, 0.5518, 0.25], ["Zn", "4c", 0, 0.3929, 0.25], ["Zn", "8f", 0, 0.1881, 0.6089], ["Zn", "8f", 0, 0.3477, 0.5199]], "relaxed_in": "r²SCAN", "starting_structure": "a calculated one from the Alexandria database"}, "ground_state": {"method": "r²SCAN", "program": "dft", "energy_above_hull_meV_per_atom": 17, "magnetic_order": "none"}, "notes_on_the_results": {"notes": ["The free electrons' plasma energy is 3.82 eV (4.8 along a, 2.6 along b and 3.7 along c). The plasmon is given for light polarised along a, where the crystal conducts best. That polarisation's ε₁ first rises through zero at 3.18 eV, but with an ε₂ of 6.9 that is too damped to count as a plasmon. The lowest zero that is sharp, or has little loss, is the plasmon at 12.60 eV.", "Up to 8 eV, the mean ε₂ of the transitions between bands has a local peak of 11 at 4.2 eV. For light polarised along a, the ε₂ of the transitions between bands is already over 1 at 0.3 eV, the lowest energy that is looked at, so no onset is given. A clear window, in which it stays under 1 just above the plasmon, is looked for only where the plasmon lies under 5 eV.", "At 633 nm, depending on the polarisation, it reflects 72% along a, 70% along b and 69% along c, a contrast of 2 points by the unrounded values.", "Between 0.5 and 5 eV, a small sphere of it in water absorbs with its most prominent peak at 3.08 eV, where its cross-section for each volume is 44 μm² per μm³ and ε is −2.2 + 6.3i for the polarisation that absorbs most. By 5 eV that cross-section has risen further, to 72. The sphere's plasmon needs ε₁ near −3.5 and a small ε₂.", "From 3.19 eV to 3.76 eV, ε₁ is negative for one polarisation and positive for another, and that is the widest of several such stretches. But to count as hyperbolic it has to be larger in size than ε₂ in both, and no such range is 0.05 eV wide. Within that stretch it comes nearest at 3.28 eV, where ε is 0.91 + 7.2i along a, −0.83 + 6.8i along b and −0.63 + 8.6i along c."]}, "run_times": {"this_property": ["r²SCAN single point with independent-particle optics (16 atoms, 240 k-points, 60-point k-mesh for the optics, 212 bands, k·p interpolation between the k-points): 29 s on 16 vCPUs (AMD EPYC)."]}}